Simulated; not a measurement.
{"formula": "YPt", "space_group": "Cmcm", "property": "orbital make-up of the electronic states", "method": {"name": "r²SCAN, with Löwdin's projections of the states", "program": "our DFT code", "known_error": "In our tests on 61 crystals, our DFT code and VASP agreed within 0.05 eV on a centre and 1 point on a share nine times in ten, but another choice of orbitals often changes a share by 10 to 60% of itself, and typically moves a centre by 0.1 eV, or by 0.3 for an early metal's d and 0.7 for a metal's p."}, "notes": ["Our DFT code projects the states on free atoms' orbitals, made orthogonal by Löwdin's method, and our own script averages over energy, so counts and shares are approximate.", "A shell's centre is the mean energy of the middle 80% of its filled states, over all its element's atoms, and its marks are the means around their 10% and 90% points. Its count includes its share of the bonds, so a formally empty shell has one too.", "Energies are from the Fermi level, and states are counted down to −12 eV, or −17 for Y 4d. A shell may have gaps between its marks, so its centre is a mean and needn't be a level. Weight in a distant band can pull a mark far out, and the centre too.", "Densities of states are of both spins, and are converged to about 5%, except beside narrow peaks and in dips. Those at the Fermi level are averaged over about 0.1 eV, so beside a steep edge they take in its tail.", "The rest of the states lies in shells that aren't named, such as most elements' outer s, or in no orbital, as between the atoms. Most metals' empty p shells aren't projected on, so their neighbours' counts and shares take in part of that weight.", "The d shell of Y is wide enough to take in part of the neighbours' states, so its weight in the filled states and at the Fermi level can be too high.", "These states are calculated without spin–orbit coupling, which would split Pt 5d."], "caution": "The crystal's structure or ground state is in some doubt; see the notes after the results.", "values": {"filled_shells": {"Y 4d": {"electrons_per_atom": 2.0, "centre_eV": -2.74, "lower_mark_eV": -4.9, "upper_mark_eV": -0.2}, "Pt 5d": {"electrons_per_atom": 9.0, "centre_eV": -3.41, "lower_mark_eV": -4.6, "upper_mark_eV": -2.2}}, "states_at_the_fermi_level_per_eV_per_atom": 0.68, "mean_states_per_eV_per_atom_in_ranges_from_the_fermi_level": {"−1.5 to 0 eV": 0.33, "−0.3 to 0 eV": 0.69, "0 to 0.3 eV": 0.65, "0 to 1.5 eV": 0.68}, "shares_at_the_fermi_level_percent": {"Y 4d": 62, "Pt 5d": 10, "the rest": 28}, "states_at_the_fermi_level_per_eV_per_atom_of_its_element": {"Y 4d": 0.84, "Pt 5d": 0.14}}, "structure": {"cell": {"a": 3.781, "b": 10.535, "c": 4.444}, "sites": [["Y", "4c", 0, 0.1384, 0.25], ["Pt", "4c", 0, 0.4131, 0.25]], "relaxed_in": "r²SCAN", "starting_structure": "a calculated one from the Alexandria database"}, "ground_state": {"method": "r²SCAN", "program": "our DFT code", "energy_above_hull_meV_per_atom": 10, "magnetic_order": "none"}, "notes_on_the_results": {"notes": ["Within 1.5 eV of the Fermi level the density of states, per eV and atom and averaged over about 0.1 eV, is highest (0.86) at +1.15 eV. Within 1.5 eV of the Fermi level it is lowest (0.031) at the lower end of that range.", "The remaining notes are on the crystal's structure and ground state.", "The crystal lies 10 meV per atom above another structure of this formula, one from the Materials Project in space group Pnma."]}, "run_times": {"this_property": ["Our DFT code, r²SCAN single point with density of states (4 atoms, 800 k-points, 4,860-point k-mesh for the density of states): 15 s on 16 vCPUs (AMD EPYC)."]}}